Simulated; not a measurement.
{"formula": "K2PuCl6", "space_group": "P-1", "property": "electronic permittivity and Born charges", "method": {"name": "HSE06 perturbation theory, with the ions held, on the structure from r²SCAN+rVV10, in its magnetic order", "program": "dft", "known_error": "In our tests of HSE06 on 15 magnetic insulators, beside four in which it gave no value or didn't finish, the electronic permittivity was typically 6% from the measured one, and no crystal's mean error was much over 10%, except in two compounds of Eu, whose values were 20 and 51% too high."}, "notes": ["The indices and the reflectance, at normal incidence, hold well below the gap and above the vibrations, and the polarisability is by Clausius and Mossotti's relation. A single permittivity is a mean over directions, and the single index and the reflectance follow from the mean electronic permittivity. The principal indices are listed lowest first, and the birefringence is their spread.", "Tensors have x along a and y in the plane of a and b, and a Born tensor is that of the atom at its site's listed position, with a row for each direction of the field. An element's sites are numbered in the structure's order.", "The structure's stability wasn't tested in HSE06.", "The values leave out spin–orbit coupling.", "The remaining notes are on the crystal's structure and ground state.", "The crystal's structure is within 0.1 Å of space group C2/m.", "A real form can lie above another if it is made at high pressure or temperature. DFT can also misrank two forms, as r²SCAN puts rutile above anatase, and hcp Co above bcc.", "A partly filled 5f shell has several states in r²SCAN, and a calculation can end in one that is up to 0.1 eV per atom above the lowest, with another gap and another ranking of the magnetic orders. An order of the 5f electrons can distort a crystal far more here than it really does: in our tests it strained a cubic one by 3.5%.", "r²SCAN puts the filled 5f levels of plutonium too high and the empty ones too low, so the real gap may be much wider than r²SCAN's, as it was by 1.5 to 2 eV in our tests of three dioxides.", "r²SCAN+rVV10 can choose the wrong magnetic order, or give one to a crystal that really has none."], "caution": "Some of these results are doubtful; see the notes after them.", "values": {"electronic_permittivity": 2.8, "refractive_index": 1.67, "principal_refractive_indices": [1.663, 1.664, 1.694], "birefringence": 0.031, "reflectance_below_the_gap": 0.063, "electronic_polarisability_Å3_per_formula_unit": 23.5, "electronic_permittivity_tensor": [[2.76, 0, 0], [0, 2.77, -0.03], [0, -0.03, 2.86]], "born_charges_e": [{"site": "K", "mean": 1.22, "tensor": [[1.21, 0, 0.01], [0, 1.2, 0.08], [0.01, -0.03, 1.27]]}, {"site": "Pu", "mean": 3.7, "tensor": [[3.42, -0.01, 0], [0, 3.6, -0.1], [0, -0.11, 4.07]]}, {"site": "Cl1", "mean": -1.03, "tensor": [[-1.14, 0.08, 0.6], [0.11, -0.65, -0.18], [0.53, -0.15, -1.29]]}, {"site": "Cl2", "mean": -1.02, "tensor": [[-0.63, 0.01, -0.01], [0.02, -1.68, 0.34], [-0.01, 0.39, -0.75]]}, {"site": "Cl3", "mean": -1.03, "tensor": [[-1.15, -0.1, -0.6], [-0.13, -0.67, -0.19], [-0.53, -0.16, -1.26]]}]}, "structure": {"cell": {"a": 7.044, "b": 7.065, "c": 7.301, "alpha": 90.16, "beta": 118.62, "gamma": 119.75}, "sites": [["K", "2i", 0.487, 0.2503, 0.7214], ["Pu", "1a", 0, 0, 0], ["Cl", "2i", 0.0047, 0.802, 0.7042], ["Cl", "2i", 0.0826, 0.337, 0.8374], ["Cl", "2i", 0.4979, 0.2024, 0.2909]], "relaxed_in": "r²SCAN+rVV10", "starting_structure": "a measured one from the Crystallography Open Database"}, "ground_state": {"method": "r²SCAN+rVV10", "program": "dft", "energy_above_hull_meV_per_atom": 9, "magnetic_order": "ferromagnetic", "kind_of_order_is_decided_in_this_method": false}, "notes_on_the_results": {"notes": ["Where the gap without exact exchange is narrow or closed, as it is here, HSE06's electronic permittivity can be far off.", "The remaining notes are on the crystal's structure and ground state.", "Its volume ends 6% smaller than in the measured structure from which it began, which is beyond the usual error.", "The crystal's relaxation began in space group C2/m with 9 atoms in the primitive cell, and didn't keep that symmetry.", "The crystal lies 9 meV per atom above another structure of this formula, one from Alexandria in space group P2_1/c.", "The ground state's moments on plutonium are the spins alone, without the orbital moments that spin–orbit coupling brings. The real moments on plutonium, and their order, may be quite different, or they may vanish.", "The magnetic order is undecided, since the lowest states are too close to rank with confidence. The spins lie 7.1 Å or more apart and hardly couple, so they would be paramagnetic at all but the lowest temperatures.", "The gap depends on the order: in r²SCAN+rVV10 and on the same k-points, another state, with opposed spins and no net moment, has a gap that is 0.06 eV wider."]}, "run_times": {"this_property": ["HSE06 single point (9 atoms, 3×3×3 k-mesh, spin-polarised): 6.0 min on 16 vCPUs (AMD EPYC).", "HSE06 DFPT permittivity and Born charges with their ground state (9 atoms, 3×3×3 k-mesh, 4×4×4 k-mesh for the field's response in a reduced basis, 6×6×6 k-mesh for the sum of the electric susceptibility, 2×2×2 k-mesh for the exact exchange in that response, spin-polarised): 43 min on 32 vCPUs (AMD EPYC).", "Together these used 24 vCPU-hours."]}}